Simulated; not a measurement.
{"title": "A matched pair for the selective deposition of P-doped Si: PH₃, with no inhibitor, on bare Si and on Si₃N₄", "precursor": "PH₃ [phosphine]", "series": ["Selective deposition: each precursor, with no inhibitor, on two surfaces. The first is bare Si(100), with buckled dimers (p(2×2)), and the second is amorphous Si₃N₄ with 4.3 NH₂ and 4.3 NH per nm²", "Selective deposition: PH₃ [phosphine], with no inhibitor, on two surfaces. The first is bare Si(100), with buckled dimers (p(2×2)), and the second is each member in turn"], "method": "Plane-wave PAW DFT, on periodic slabs. Learned potentials quenched any glass and proposed the poses and paths, and r²SCAN+rVV10 refined the lowest, so it gives the structures, bond lengths and charges. The other functionals' energies are single points on those structures, with hybrids only where the slab has a gap. A lower pose or path may exist, and only a few sorts of first reaction were searched.", "known_errors": "Such calculations failed our test of whether they predict a measured selectivity. A kinetic rule, which we fixed beforehand, turned their energies into a call of growth on one surface, on the other, or with no selectivity. It was right for 22 of 50 published cases (44%), where always saying “no selectivity” is right for 25. Of the 25 selective cases it got 6 and had 3 backwards, and it called 9 of the other 25 selective. Where all the functionals agreed it was right for 19 of 38. On 24 further cases it got 11, as does that same guess. This tests the slabs, the energies and that rule together, and says nothing of any one energy's accuracy. The simpler comparisons of rates that are given here weren't tested themselves, and neither they nor the methods' agreement should be read as a forecast of whether or where a film grows. Each surface is one small, ideal patch, which is taken to stay as it is. A rate is that of the most reactive site that was found, however scarce, so a face with few such sites can seem as reactive as one with many. Steps, grain boundaries, dirt, later reactions, the precursor's decomposition in the gas and the growth of nuclei are left out, so a ratio of first steps' rates isn't a film's selectivity. This method's transition states missed our check against measurements: r²SCAN+rVV10 put 18 of 19, mostly of small molecules on silicon and metals, lower against the gas than experiments do, and was off by 0.38 eV on average (76% of their mean size, or 3.7 decades in a rate at 250 °C), and rev-vdW-DF2 by 0.30 eV (59%). A second check judged r²SCAN+rVV10's mean errors by pass marks that we fixed beforehand. Its measurements are mostly of small molecules, and its desorptions mostly of weakly bound ones, near 200 K. The 55 free-energy barriers to desorption from metals were 22% off, mostly too high, which passes, but is no better than guessing one value for all (rev-vdW-DF2 was 30% off, mostly too low, and misses). Without Au and Ag r²SCAN+rVV10's error is 32%, which would miss. The 31 on bare oxides and graphite were 18% off, which passes (rev-vdW-DF2 was 29% off, and misses). The 20 prefactors of desorption were 1.5 decades off, mostly too high, which only just passes, but is no better than guessing one value for all. The 16 free-energy barriers to a first reaction on metals were 26% off, mostly too low, which misses (rev-vdW-DF2 was 26% off, mostly too low, and misses). The 14 free-energy barriers to a layer's decomposition on metals were 51% off, mostly too high, which misses, and is no better than guessing one value for all (rev-vdW-DF2 was 50% off, and misses). The worst was four times too high, in a perfect layer that left its fragments no free site, and 3 more layers gave no value. The 10 chances that a precursor reacts at a collision were 4.2 decades off, too high in 8, which misses, and is no better than guessing one value for all (rev-vdW-DF2 was 4.0 decades off, too high in 8, and misses). About half of those references are our estimates from the dose that saturates a face, whereas the calculation is for its best site. The 12 chances that H₂ or CH₄ reacts at a collision with a metal were 1.6 decades off, too high in 12, which passes (rev-vdW-DF2 was 1.0 decades off, too high in 10, and passes). The 43 full layers' densities were 27% off, which misses. On metals the outcome was right for 42 of 43 molecules that react on heating, and 18 of 27 that leave whole, which misses. Another 5 of its slowest cases hadn't ended. No rate was checked for a precursor of Mo, Ru or Hf, on a native oxide, or for any precursor on a layer. The Si₃N₄ slab isn't in its lowest form. The values here count from the slab as it was prepared, unless they say otherwise.", "definitions": "Energies are electronic ones, in eV, with no zero-point term. A binding energy, a top and a reaction energy count from the surface and the molecule apart, and are negative where they lie lower. A reaction's top is its highest saddle, or what stands in for one, and its products may lie higher still. Its barrier is that top above the whole molecule's bound state, as it's given. No barrier was searched between that state and the gas or a path's start, so the desorption barrier is taken as the binding's size. A reaction's values are those of the site where its path was followed, and its product may lie lower at another. A table of the fastest reaction's rates takes each method's own fastest at each temperature. A star marks what is bound to the surface, and ·H a molecule or ligand that has taken up a hydrogen.", "rates": {"about": "Rates are by transition-state theory, from each named method's energies on r²SCAN+rVV10's structures, with a value for each temperature. The spread is the range of the methods' logarithms. rev-vdW-DF2 and optB88-vdW are close kin, so their agreement shows little. Gases are ideal, with their translation, rigid rotation, symmetry number and spin. Calculated vibrations are r²SCAN+rVV10's harmonic ones, of the whole molecule and of the surface's light atoms that it engages. A small imaginary one counts as real, and any under 50 cm⁻¹ is raised to that. Estimated vibrations come from a rule of ours, which turns a gas's rigid motions into soft vibrations and is fitted to calculated ones, so their prefactors are only typical ones. On 919 calculated states, most of them outside that fit, it misses the free energy's thermal part by 12% on average (about 13-fold in a rate at 280 °C), and by far more with bulky ligands, so it's shifted to match a like calculated state where there is one. Every site is taken to cover 0.2 nm², to match the calculated one, to ignore its neighbours and to trap each molecule that strikes it while it's empty. Desorption follows from that by detailed balance. “At once” marks a constant over kT/h, about 10¹³ s⁻¹, where this theory fails and no spread is given. A reaction's rate is how fast an unreacted site is converted for good, if that were its only reaction. A product can fall back until its by-product leaves, or until a further step uses it up, which is assumed to take a second. Only the time that a site spends unreacted is counted, so a rate can exceed that step's. The rate includes the wait for a molecule, so it can't exceed the collisions, and methods that all reach that limit may still differ on the barrier. Tunnelling, other conformers and a weakly bound molecule's free gliding are left out, so the spread isn't the whole error. These are single steps on an ideal face, and not rates of growth.", "celsius": [400, 500, 600], "pressures_Pa": {"precursor": 10}}, "surfaces": {"bare Si": {"is": "bare Si(100), with buckled dimers (p(2×2))", "note": "The p(2×2) buckling stands in for the real face's closely related c(4×2).", "slab's_band_edges_from_the_vacuum_eV": {"r²SCAN+rVV10": {"highest_filled": -5.35, "lowest_empty": -4.9}, "HSE06-D3(BJ)": {"highest_filled": -5.51, "lowest_empty": -4.7}}}, "Si₃N₄": {"is": "amorphous Si₃N₄ with 4.3 NH₂ and 4.3 NH per nm²", "note": "This is one patch of 1.2 nm² of one glass, whose sites differ from each other and from other patches'. Its top has tetrahedra that share an edge, which may be unusually reactive.", "slab's_band_edges_from_the_vacuum_eV": {"r²SCAN+rVV10": {"highest_filled": -4.53, "lowest_empty": -0.76}, "HSE06-D3(BJ)": {"highest_filled": -5.15, "lowest_empty": -0.75}}}}, "precursor_on_the_clean_surfaces": {"bare Si": {"cell": "1.18 nm², 72 atoms before the gas, 2×2 k-points and 510 eV", "doubts": ["Scissions were searched for within a row of dimers. One across the trough between two rows is given only if a pose fell that way, and its top might be lower, as one molecule's was by 0.25 eV."], "whole_molecule": {"held_by": "1 bond between its P and the face's Si", "shortest_distances_Å": {"its P to the face's Si": 2.29}, "binding_energy_eV": {"r²SCAN+rVV10": -1.29, "rev-vdW-DF2": -1.13, "optB88-vdW": -1.15, "HSE06-D3(BJ)": -1.42, "spread": "0.29 eV (22%)"}, "vibrations": "calculated", "desorption": {"log10_prefactor_per_second_at_500_C": 15.2, "log10_rate_constant_per_second": {"r²SCAN+rVV10": [6.9, 8.0, 8.8], "rev-vdW-DF2": [8.1, 9.0, 9.7], "optB88-vdW": [7.9, 8.9, 9.6], "HSE06-D3(BJ)": [6.0, 7.2, 8.1], "spread": [2.1, 1.8, 1.6]}}}, "fastest_reaction_by_r²SCAN+rVV10_at_500_C": {"equation": "PH₃ → PH₂* + H*", "doubts": ["Some of these results are doubtful; see the notes after them."], "sort": "scission of its P–H bond", "lengths_at_its_top_Å": {"P–H, parting": 1.72, "P–Si, forming": 2.26, "H–Si, forming": 1.87}, "barrier_eV": {"r²SCAN+rVV10": 0.42, "rev-vdW-DF2": 0.41, "optB88-vdW": 0.44, "HSE06-D3(BJ)": 0.52, "spread": "0.11 eV (26%)"}, "top_eV": {"r²SCAN+rVV10": -0.87, "rev-vdW-DF2": -0.72, "optB88-vdW": -0.71, "HSE06-D3(BJ)": -0.9, "spread": "0.19 eV (22%)"}, "reaction_energy_eV": {"r²SCAN+rVV10": -2.26, "rev-vdW-DF2": -1.84, "optB88-vdW": -1.94, "HSE06-D3(BJ)": -2.25, "spread": "0.42 eV (19%)"}, "vibrations": "calculated", "log10_prefactor_per_second_at_500_C": 12.5, "notes_on_the_results": {"doubts": ["By r²SCAN+rVV10 at 500 °C its product mostly falls back, so its rate rests on the assumed further step, and would be higher if that is quicker.", "Its reaction energy is that of a lower form of the product, to which no way was calculated."]}}}, "Si₃N₄": {"cell": "1.16 nm², 105 atoms before the gas, 1×1 k-points and 510 eV", "whole_molecule": {"held_by": "no bond or hydrogen bond, going by distances", "shortest_distances_Å": {"its P to the face's N": 3.06}, "bader_charge_of_the_bound_molecule_e": -0.01, "binding_energy_eV": {"r²SCAN+rVV10": -0.34, "rev-vdW-DF2": -0.31, "optB88-vdW": -0.4, "HSE06-D3(BJ)": -0.43, "ωB97M-V": -0.36, "spread": "0.12 eV (35%)"}, "vibrations": "calculated", "desorption": {"log10_rate_constant_per_second": {"r²SCAN+rVV10": ["at once", "at once", "at once"], "rev-vdW-DF2": ["at once", "at once", "at once"], "optB88-vdW": [12.8, 13.0, 13.2], "HSE06-D3(BJ)": [12.5, 12.8, 13.0], "ωB97M-V": [13.0, "at once", "at once"]}}}, "fastest_reaction_by_r²SCAN+rVV10_at_500_C": {"equation": "PH₃ → PH₂* + H*, with the H going to the face's N, opening one of the face's Si–N bonds", "doubts": ["Some of these results are doubtful; see the notes after them."], "sort": "loss of a proton from its P–H to the face's N", "lengths_at_its_top_Å": {"P–H, parting": 3.6, "N–Si, parting": 1.86, "H–N, forming": 1.02, "P–Si, forming": 3.2}, "bader_charge_of_the_gas's_atoms_at_its_end_e": -0.25, "barrier_eV": {"r²SCAN+rVV10": 1.04, "rev-vdW-DF2": 1.03, "optB88-vdW": 1.1, "HSE06-D3(BJ)": 1.0, "ωB97M-V": 1.12, "spread": "0.12 eV (12%)"}, "top_eV": {"r²SCAN+rVV10": 0.71, "rev-vdW-DF2": 0.72, "optB88-vdW": 0.71, "HSE06-D3(BJ)": 0.56, "ωB97M-V": 0.76, "spread": "0.20 eV (28%)"}, "reaction_energy_eV": {"r²SCAN+rVV10": -0.02, "rev-vdW-DF2": -0.01, "optB88-vdW": -0.07, "HSE06-D3(BJ)": -0.13, "ωB97M-V": 0.05, "spread": "0.18 eV"}, "vibrations": "calculated and estimated", "log10_prefactor_per_second_at_500_C": 10.9, "notes_on_the_results": {"doubts": ["By r²SCAN+rVV10 at 500 °C its product mostly falls back, so its rate rests on the assumed further step, and would be higher if that is quicker.", "Its top has no imaginary vibration among the atoms that were moved, so it's very flat, or needs more of the face to move.", "Its saddle is very loose, or another motion's.", "Its reaction energy is that of a lower form of the product, to which no way was calculated."]}}, "other_reactions": [{"equation": "N–H* + PH₃ → N–PH₂* + H₂", "r²SCAN+rVV10": {"top_eV": 2.04}}]}}, "comparison": {"about": "These are calculated steps on ideal slabs, and no forecast of whether or where a film grows, even where the methods agree. A rule that we built on such steps called 22 of 50 published cases of selective deposition rightly (44%), where always saying “no selectivity” gets 25. What follows comes from the same states as the rates above. The precursor's uptake is how often an empty site gains it for at least a second. Where the bound molecule stays that long, every collision is assumed to count, less any that a calculated saddle before that state turns back. Otherwise it's the collisions times the chance of its likeliest reaction that leaves its central atom there. It has a range where a product can fall back or carry that atom off, or where the whole molecule, if it ignored its neighbours, would fill most sites but leaves within a second, as the further step that uses that state up takes a second or no time. Where r²SCAN+rVV10 has a by-product leave within that second, its calculated exit is the further step, and gives no range.", "log10_of_the_precursor's_uptake_on_bare Si_over_that_on_Si₃N₄": {"r²SCAN+rVV10": ["9.8 to 16.8", "7.5 to 16.7", "5.3 to 15.9"], "rev-vdW-DF2": ["7.3 to 17.1", "4.9 to 16.8", "2.9 to 15.3"], "optB88-vdW": ["8.0 to 16.6", "5.4 to 16.4", "3.5 to 15.2"], "HSE06-D3(BJ)": ["8.7 to 16.0", "6.5 to 16.1", "4.4 to 15.4"], "spread": [2.5, 2.6, 2.4]}, "at_500_C": "By r²SCAN+rVV10, on bare Si the precursor is taken up by reacting (PH₃ → PH₂* + H*), at about 10^3 s⁻¹, or at about 10^5 s⁻¹ if that product, which can fall back, is used up at once. On bare Si that reaction may have an easier way than the one that is given, so the rate may be too low. On Si₃N₄ the precursor is taken up by reacting (PH₃ → PH₂* + H*, with the H going to the face's N, opening one of the face's Si–N bonds), at under 10^-10 s⁻¹, or at about 10^-5 s⁻¹ if that product, which can fall back, is used up at once. On Si₃N₄ that reaction may have an easier way than the one that is given, so the rate may be too low. Its calculated uptake is at least tenfold faster on bare Si by all 4 methods."}, "run_times": {"about": "Measured hours of all the calculations that this pair draws on, most of which other records share. A card is a GPU.", "programs": ["dft", "dft", "PET-MAD-S 1.6.0", "simple-dftd3 1.7"], "r²SCAN+rVV10": {"core_hours": 68.0}, "rev-vdW-DF2": {"core_hours": 5.67}, "optB88-vdW": {"core_hours": 5.35}, "HSE06-D3(BJ)": {"core_hours": 17.32}, "ωB97M-V": {"core_hours": 24.13, "card_hours": 0.01}, "searches, and other runs": {"core_hours": 79.88, "card_hours": 0.09}}}